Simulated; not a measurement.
{"what": "The passage of one Fe atom through monolayer 1T-HfS₂ with one S vacancy in the upper face.", "series": ["Metals through monolayer 1T-HfS₂ with one S vacancy in the upper face (the metal changes)", "Fe through openings in monolayer 1T-HfS₂ (the opening changes)", "Fe through sheets with one chalcogen vacancy in the upper face (the sheet changes)"], "method": "Plane-wave PAW DFT in our DFT code, with a smooth cutoff about 510 eV, Gaussian smearing of 0.01 eV, a dipole correction and a search for lower electronic states at each minimum and top. Structures, and every value that names no other method, are from r²SCAN+rVV10 on Γ alone, at its own lattice constant. The values of HSE06+rVV10, rev-vdW-DF2, RPBE are single points at those structures, and not their own minima or saddles. HSE06's rVV10 has our DFT code's own fitted damping. RPBE has no dispersion. Each value under energies includes the change that r²SCAN+rVV10 gave on a Γ-centred 3×3 k-mesh. The periodic cell is neutral, with one guest, and the sheet free-standing, with no substrate, metal film or field. Energies are static, with no zero-point or thermal terms, and with collinear spin and no spin–orbit coupling.", "search": "The learned potential PET-MAD-S 1.6 proposed the structures: it dropped the atom on up to ten spots of each face (or of one, where they're alike) and put it at 16 random places in the sheet, all within 2.7 Å of the defect's middle, and relaxed 13 ways through, of which 1 had its minima relaxed in DFT. The minima and tops given here were then relaxed in r²SCAN+rVV10, with every atom free and the cell fixed, the tops by a climbing elastic band. The atom was also dropped into the widest channel in r²SCAN+rVV10 itself. The path is the lowest over all those hops, which may be joined through copies by symmetry. Hops that looked far lower than the highest weren't climbed. No path was tried on which the atom stays behind in place of one of the sheet's, so a lower route may exist.", "lab_check": "The barriers are unchecked, as we found no measured one for a metal's passage through a known opening. Against related measurements, mostly on supported sheets or bulk crystals, r²SCAN+rVV10 missed two of our marks. Taking a top under the free atom's energy plus 0.3 eV as passable, it gave 4 of 5 reported outcomes (3 of them inferred with DFT's help), but not the only one that was blocked, Au at bilayer silica. For K on graphene it gave a binding 46% (0.46 eV) stronger, and a height just over 7% lower, than those on graphite, against marks of 25% and 7%. It met our marks on 6 bond lengths in graphene's holes (1.2% off on average; 4 are EXAFS fits of N-doped carbon powders) and on adatoms' sites and magnetism (5 of 6 right, but not Co's site).", "known_errors": "The search can miss a lower path or minimum. A second one, with other random starts and twice the effort, moved 5 of 58 random cases' barriers by over 0.1 eV: one down by 0.4 eV (53%), and four up by 8 to 14%. Another learned potential led DFT to a barrier over 0.1 eV lower in 2 of 27 (by 4 to 5%), and to such a deeper minimum in 1 of 28 (by 7% of its binding). Cells about twice as large moved 10 barriers by 0.05 eV on average (1.5% of their mean, but 45% of the smallest), and their binding energies by up to 7%, though the cases that depend most on the k-mesh weren't among them. In 4 cases VASP, on the same structures, differed by up to 0.02 eV in the barrier (at most 8%) and up to 0.13 eV in the binding energy (29% of that one).", "definitions": "A minimum counts if the guest has pulled none of the sheet's atoms from its place and lies within 3.5 Å of the defect's axis, or else only where no other was found. A landing is the lowest such one that an atom dropped from that side relaxed into, which can lie within the sheet, or at which the proposed paths stopped at over 1.9 Å from the middle on that side, if the way from there has the same top. A barrier is the path's top over that landing, so it leaves out the energy to get away again afterwards. The binding energy is the free atom's and the empty sheet's, less that of the deepest minimum that counts, which needn't lie on the path. A height is over the sheet's middle plane, as that lies about the atom. The solid metal is bcc Fe.", "empty_sheet": {"cell": "Hf16S31", "unstrained_lattice_constant_A": 3.633, "faces_are_alike": false, "widest_straight_channel_radius_to_the_nuclei_A": 2.03, "cell_moment_muB": {"r²SCAN+rVV10": 0.0, "HSE06+rVV10": 0.0, "rev-vdW-DF2": 0.0, "RPBE": 0.0}, "highest_filled_and_lowest_empty_level_from_the_upper_vacuum_eV": {"r²SCAN+rVV10": [-5.13, -4.97], "HSE06+rVV10": [-5.17, -4.81]}, "about": "This is the lowest form that was found from starts near the plain cut. One whose atoms have hopped to other sites could be lower.", "largest_move_as_the_opening_relaxed_A": 0.41}, "free_atom_moment_muB": {"r²SCAN+rVV10": 4.0, "HSE06+rVV10": 4.0, "rev-vdW-DF2": 4.0, "RPBE": 4.0}, "outcome": "In r²SCAN+rVV10 the cell's moment is 2 μB at the upper landing and 4 at the top, so the barrier assumes that the spin changes freely on the way.", "energies": {"barrier_from_above_eV": {"r²SCAN+rVV10": 1.51, "HSE06+rVV10": 1.87, "rev-vdW-DF2": 1.35, "RPBE": 1.63}, "barrier_from_below_eV": {"r²SCAN+rVV10": 1.7, "HSE06+rVV10": 1.76, "rev-vdW-DF2": 1.76, "RPBE": 1.94}, "binding_energy_eV": {"r²SCAN+rVV10": 3.84, "HSE06+rVV10": 2.9, "rev-vdW-DF2": 4.03, "RPBE": 3.33}, "top_over_the_free_atom_eV": {"r²SCAN+rVV10": -2.14, "HSE06+rVV10": -1.14, "rev-vdW-DF2": -2.27, "RPBE": -1.39}, "deepest_minimum_over_the_solid_metal_eV": {"r²SCAN+rVV10": 1.05}, "top_over_the_solid_metal_eV": {"r²SCAN+rVV10": 2.75}, "deepest_minimum_over_an_adatom_on_the_perfect_sheet_eV": {"r²SCAN+rVV10": -0.23, "HSE06+rVV10": -0.21, "rev-vdW-DF2": -0.12, "RPBE": -0.12}, "top_over_an_adatom_on_the_perfect_sheet_eV": {"r²SCAN+rVV10": 1.47, "HSE06+rVV10": 1.55, "rev-vdW-DF2": 1.63, "RPBE": 1.82}}, "agreement": {"barrier_from_above": "The 4 functionals span 0.52 eV (34% of r²SCAN+rVV10's value), and agree on the sign.", "binding_energy": "The 4 functionals span 1.13 eV (29% of r²SCAN+rVV10's value), and agree on the sign.", "top_over_the_free_atom": "The 4 functionals span 1.13 eV (53% of r²SCAN+rVV10's value), and agree on the sign."}, "rates": {"about": "log₁₀ of the passages a second of an atom at the upper landing, by Arrhenius's law with an assumed, and not calculated, attempt frequency of 10¹³ per second. It leaves out getting away on the far side, and the atom's leaving by easier ways.", "at_100_C": {"r²SCAN+rVV10": -7.4, "HSE06+rVV10": -12.3, "rev-vdW-DF2": -5.2, "RPBE": -9.0, "spread_in_decades": 7.0}, "at_400_C": {"r²SCAN+rVV10": 1.7, "HSE06+rVV10": -1.0, "rev-vdW-DF2": 2.9, "RPBE": 0.8, "spread_in_decades": 3.9}}, "landing_from_above": {"height_A": 1.84, "nearest_neighbours_A": {"S": [2.33, 2.33], "Hf": [2.68, 2.68, 3.09]}, "guest_hirshfeld_moment_muB": 2.91, "guest_bader_charge_e": 0.04, "largest_move_of_a_sheet_atom_A": 0.4, "cell_moment_muB": {"r²SCAN+rVV10": 2.0, "HSE06+rVV10": 2.0, "rev-vdW-DF2": 2.0, "RPBE": 2.0}, "highest_filled_and_lowest_empty_level_from_the_upper_vacuum_eV": {"r²SCAN+rVV10": [-5.33, -4.82], "HSE06+rVV10": [-5.31, -4.69]}}, "landing_from_below": {"height_A": -1.53, "nearest_neighbours_A": {"S": [2.2, 2.2, 2.2], "Hf": [2.73, 2.73, 2.73]}, "guest_hirshfeld_moment_muB": 2.29, "guest_bader_charge_e": 0.31, "largest_move_of_a_sheet_atom_A": 0.22, "cell_moment_muB": {"r²SCAN+rVV10": 2.0, "HSE06+rVV10": 2.0, "rev-vdW-DF2": 2.0, "RPBE": 2.0}, "highest_filled_and_lowest_empty_level_from_the_upper_vacuum_eV": {"r²SCAN+rVV10": [-5.17, -5.0], "HSE06+rVV10": [-5.2, -4.85]}}, "top_of_the_path": {"height_A": -0.1, "nearest_neighbours_A": {"S": [2.38, 2.38, 2.38], "Hf": [2.48, 2.48, 2.48]}, "guest_hirshfeld_moment_muB": 2.46, "guest_bader_charge_e": -0.05, "largest_move_of_a_sheet_atom_A": 0.18, "cell_moment_muB": {"r²SCAN+rVV10": 4.0, "HSE06+rVV10": 4.0, "rev-vdW-DF2": 4.0, "RPBE": 4.0}, "about_the_moments": "On the finer k-mesh r²SCAN+rVV10 gives the cell 3.58 μB, so these moments, and the splitting of any levels, come partly from the coarser one.", "highest_filled_and_lowest_empty_level_from_the_upper_vacuum_eV": {"r²SCAN+rVV10": [-5.24, -5.07], "HSE06+rVV10": [-5.28, -4.95]}, "energy_of_bending_the_sheet_alone_eV": 0.39}, "path": {"about": "From above to below, in r²SCAN+rVV10, without the finer mesh. Energies count from the landing from above, and the images' include the smearing's entropy.", "steps": [{"minimum_eV": 0.0, "height_A": 1.84, "nearest_neighbours_A": {"S": [2.33, 2.33], "Hf": [2.68, 2.68, 3.09]}}, {"hop": "climbed", "top_eV": 0.08, "images_height_A": [1.84, 1.81, 1.73, 1.64, 1.4], "images_eV": [0.0, 0.01, 0.06, 0.08, 0.07], "images_cell_moment_muB": [2.0, 2.0, 2.0, 2.0, 2.0]}, {"minimum_eV": 0.07, "height_A": 1.4, "nearest_neighbours_A": {"S": [2.33, 2.33], "Hf": [2.68, 2.68, 2.86]}}, {"hop": "climbed", "top_eV": 1.5, "images_height_A": [1.4, 1.83, 1.79, 1.78, 1.23, 0.55, -0.1, -1.07, -1.53], "images_eV": [0.07, 0.0, 0.18, 0.35, 0.95, 1.38, 1.5, 0.06, -0.33], "images_cell_moment_muB": [2.0, 2.0, 2.0, 2.0, 2.0, 2.0, 4.0, 2.0, 2.0], "its_dips_relaxed": [{"minimum_eV": 0.0, "height_A": 1.84, "nearest_neighbours_A": {"S": [2.33, 2.33], "Hf": [2.68, 2.68, 3.09]}}]}, {"minimum_eV": -0.33, "height_A": -1.53, "nearest_neighbours_A": {"S": [2.2, 2.2, 2.2], "Hf": [2.73, 2.73, 2.73]}}], "crosses_this_far_from_the_axis_A": 0.0}, "structures": {"about": "Cartesian positions in Å, from r²SCAN+rVV10, of the guest and of 24 of the sheet's atoms about its way.", "cell": [[14.533, 0.0, 0.0], [-7.267, 12.586, 0.0], [0.0, 0.0, 17.0]], "empty": ["Hf -2.09 1.21 -0.27", "S -1.76 -1.01 -1.39", "S -1.82 3.06 1.38", "S -3.79 2.19 -1.58", "Hf 0.00 -2.41 -0.27", "S 1.74 -3.10 1.38", "S 0.00 -4.37 -1.58", "Hf 2.09 1.21 -0.27", "S 3.56 0.04 1.38", "S 1.76 -1.01 -1.39", "Hf 0.00 4.20 0.01", "S 1.82 3.06 1.38", "S 0.00 2.03 -1.39", "S -1.83 5.25 -1.41", "Hf 3.64 -2.10 0.01", "S 3.63 -4.21 -1.41", "S 5.46 -1.04 -1.41", "S 3.79 2.19 -1.58", "S 1.83 5.25 -1.41", "S -3.56 0.04 1.38", "S -5.46 -1.04 -1.41", "Hf -3.64 -2.10 0.01", "S -1.74 -3.10 1.38", "S -3.63 -4.21 -1.41"], "landing_from_above": ["Fe 1.36 -0.78 1.62", "Hf -1.90 1.10 -0.10", "S -1.86 -1.00 -1.51", "S -1.77 3.07 1.45", "S -3.68 2.13 -1.38", "Hf 0.04 -2.09 -0.32", "S 1.75 -3.07 1.40", "S 0.03 -4.31 -1.50", "Hf 1.83 1.01 -0.32", "S 3.53 0.02 1.40", "S 1.91 -1.10 -1.75", "Hf 0.02 4.19 0.01", "S 1.79 3.00 1.34", "S -0.06 2.11 -1.51", "S -1.85 5.23 -1.37", "Hf 3.59 -2.07 -0.07", "S 3.64 -4.24 -1.42", "S 5.49 -1.04 -1.42", "S 3.74 2.13 -1.50", "S 1.83 5.24 -1.42", "S -3.54 0.00 1.45", "S -5.46 -1.01 -1.37", "Hf -3.62 -2.11 0.01", "S -1.70 -3.05 1.34", "S -3.62 -4.20 -1.42"], "landing_from_below": ["Fe 0.00 0.00 -1.64", "Hf -2.02 1.17 -0.23", "S -1.90 -1.10 -1.54", "S -1.81 3.05 1.39", "S -3.74 2.16 -1.57", "Hf 0.00 -2.34 -0.23", "S 1.74 -3.09 1.39", "S 0.00 -4.32 -1.57", "Hf 2.02 1.17 -0.23", "S 3.55 0.04 1.39", "S 1.90 -1.10 -1.54", "Hf 0.00 4.22 0.04", "S 1.81 3.06 1.39", "S 0.00 2.19 -1.54", "S -1.82 5.26 -1.40", "Hf 3.66 -2.11 0.04", "S 3.65 -4.21 -1.40", "S 5.47 -1.05 -1.40", "S 3.74 2.16 -1.57", "S 1.82 5.26 -1.40", "S -3.55 0.04 1.39", "S -5.47 -1.05 -1.40", "Hf -3.66 -2.11 0.04", "S -1.74 -3.09 1.39", "S -3.64 -4.21 -1.40"], "top_of_the_path": ["Fe 0.00 0.00 -0.11", "Hf -2.15 1.24 -0.09", "S -1.76 -1.02 -1.35", "S -1.86 3.16 1.44", "S -3.79 2.19 -1.57", "Hf 0.00 -2.48 -0.09", "S 1.81 -3.19 1.44", "S 0.00 -4.38 -1.57", "Hf 2.15 1.24 -0.09", "S 3.66 0.03 1.44", "S 1.76 -1.02 -1.35", "Hf 0.00 4.18 0.00", "S 1.86 3.16 1.44", "S 0.00 2.03 -1.35", "S -1.81 5.24 -1.43", "Hf 3.62 -2.09 0.00", "S 3.63 -4.19 -1.43", "S 5.45 -1.05 -1.43", "S 3.79 2.19 -1.57", "S 1.81 5.24 -1.43", "S -3.66 0.03 1.44", "S -5.45 -1.05 -1.43", "Hf -3.62 -2.09 0.00", "S -1.81 -3.19 1.44", "S -3.63 -4.19 -1.43"]}, "run_times": ["relaxation with r²SCAN+rVV10 in our DFT code (3 atoms): 8 s on 8 vCPUs (AMD EPYC).", "starting structures, relaxed by the learned potential PET-MAD-S 1.6 (47 atoms): 39 s on 4 vCPUs (AMD EPYC).", "r²SCAN+rVV10 relaxations in our DFT code, with searches for lower electronic states, 23 runs (47 to 48 atoms): 51 to 1,453 s each on 16 vCPUs (AMD EPYC, AMD EPYC 9755, Intel Xeon).", "a search for resting places and paths, by the learned potential PET-MAD-S 1.6 (48 atoms): 607 s on 8 vCPUs (AMD EPYC).", "r²SCAN+rVV10 climbing elastic band in our DFT code, with a search for lower electronic states at its top, 2 runs (48 atoms): 1,171 to 3,391 s each on 16 vCPUs (Intel Xeon).", "single points in our DFT code, with searches for lower electronic states, by r²SCAN+rVV10, rev-vdW-DF2, RPBE, 5 runs (1 to 48 atoms): 396 to 1,572 s each on 16 vCPUs (AMD EPYC, Intel Xeon).", "HSE06+rVV10 single point in our DFT code, started from r²SCAN+rVV10's, with searches for lower electronic states, 3 runs (48 atoms): 29 to 48 s each on one H100.", "single points in our DFT code, with searches for lower electronic states, by r²SCAN+rVV10 (47 atoms): 250 s on 16 vCPUs (Intel Xeon).", "HSE06+rVV10 single point in our DFT code, started from r²SCAN+rVV10's, with searches for lower electronic states (1 atoms): 28 s on one H200.", "HSE06+rVV10 single point in our DFT code, started from r²SCAN+rVV10's, with searches for lower electronic states (47 atoms): 1,312 s on 16 vCPUs (AMD EPYC).", "r²SCAN+rVV10 relaxation of the solid metal in our DFT code (1 atoms): 9 s on 8 vCPUs (AMD EPYC)."]}